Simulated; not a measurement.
{"formula": "BeTe", "space_group": "F-43m", "property": "barrier to an ion's migration", "of": {"ion": "Be", "charge": 2, "mechanism": "interstitial", "path": "the easiest"}, "method": {"name": "HSE06 in a supercell, on paths from nudged elastic bands in the learned potential PET-MAD", "program": "The DFT code, with UPET 0.3.1 and ASE 3.30 for the paths", "known_error": "In our tests on 21 barriers of charged defects in insulators, nearly all of them vacancies, HSE06 missed the measured one by 0.16 eV on average and was too low in 17, where r²SCAN missed by 0.13 eV."}, "notes": ["The barrier is the least energy, above the lowest form of one isolated interstitial, at which the hops that were found join into an endless path. The energy to make the interstitial, its binding to other defects, and zero-point motion are left out.", "The potential's own values, the hops' lengths and the size corrections come from structures that the learned potential PET-MAD relaxed and DFT didn't. The potential was trained on r²SCAN, and has no notion of charge.", "Each energy has its own size correction, for the strain between the defect and its periodic copies, which the potential finds in a cell of 324 atoms.", "HSE06 samples the supercell's whole zone with one special k-point.", "Fixed settings of the search for hops, unless a run says otherwise: BFGS relaxes the defect's forms to 0.015 eV/Å or for 150 steps, whichever comes first. A band starts with 5 to 9 images between its ends, and has springs of 1 eV/Å² and the improved tangent. FIRE moves it to 0.3 eV/Å or for 25 steps, and then, with its top image climbing and looser limits for the others, to 0.04 eV/Å or for 80 steps. A band that passes a resting place is split there. A top image that hasn't settled is then moved on its own, by BFGS. A hop is given up if its ends relax to other places, if over 0.12 eV/Å is left on its top image, or if an atom jumps over 2.2 Å between images. In a larger cell BFGS relaxes each form and saddle to 0.01 eV/Å or for 110 steps, with a saddle kept from moving along its band. Any band still running 120 minutes into the search is stopped, and so is any relaxation at 180 minutes.", "Fixed settings of DFT's correction of a hop: it takes up to 10 quasi-Newton steps, which start from the potential's force constants and move no atom over 0.2 Å. They end once the next is predicted to change the energy by under 0.02 eV, or 0.06 after the last that is allowed, and that change is added. A saddle whose first forces reach 0.15 eV/Å (rms) is also tested by a step off it, if any step is left. HSE06 takes its own such steps after the semilocal functional's, from that one's geometry and force constants wherever it has settled the cell.", "The values leave out spin–orbit coupling.", "The remaining notes are on the crystal's structure and ground state.", "The gap in r²SCAN is typically 20 to 30% too narrow, by our tests.", "With spin–orbit coupling a gap in r²SCAN is usually too narrow, so it needn't be nearer the real one than the gap without."], "values": {"barrier_eV": 0.22, "path_crosses_the_crystal": "in all three directions", "hops_calculated_in_DFT": [{"between": "form B and form B", "length_Å": 1.5, "direction": "along ⟨110⟩", "saddle_above_the_lowest_form_eV": 0.22}, {"between": "form A and form B", "length_Å": 1.52, "direction": "along ⟨111⟩", "saddle_above_the_lowest_form_eV": 0.22}], "energy_above_the_lowest_form_eV": {"form A": 0.0, "form B": 0.22}, "size_correction_in_the_barrier_eV": 0.03, "by_the_learned_potential_alone": {"barrier_eV": 0.24, "energies_along_the_limiting_hop_without_size_correction_eV": [0.0, 0.04, 0.14, 0.18, 0.18, 0.14, 0.12], "limiting_hop_bows_by_Å": 0.0}}, "structure": {"cell": {"a": 5.658}, "sites": [["Be", "4a", 0, 0, 0], ["Te", "4c", 0.25, 0.25, 0.25]], "relaxed_in": "r²SCAN", "starting_structure": "a calculated one from the Materials Project"}, "ground_state": {"method": "r²SCAN", "program": "dft", "energy_above_hull_meV_per_atom": 0, "magnetic_order": "none"}, "notes_on_the_results": {"notes": ["The supercell has 54 atoms and repeats every 12.0 Å, with the crystal's lattice held. The interstitial is made by adding Be²⁺, against a uniform background charge, so no polaron goes with it. The lattice is r²SCAN's, and HSE06's own could give another barrier. The potential has no notion of charge, so its own energies may be those of another charge.", "As the potential relaxes it, without DFT, the interstitial can rest in several forms. Form A is at (0.00, 0.00, 0.50), with 4 Te at 2.45 Å and 6 Be at 2.89 to 2.92 Å. Form B, which is 0.22 eV higher, is at (0.34, 0.34, 0.66), with 3 Te at 2.45 Å and 3 Be at 2.41 Å. Form C, which is 0.28 eV higher, is at (0.20, 0.30, 0.70), with 3 Te at 2.54 Å and 1 Be at 2.19 Å.", "The limiting hop runs uphill nearly all the way, so the barrier is the interstitial's own energy at its upper end, from which it has next to no barrier against falling back. For the interstitial and the saddle, DFT's energy is that of a structure which the potential relaxed and DFT didn't, since DFT's forces on it were already small.", "Where the potential has the limiting hop's saddle, the moving Be has 3 Te at 2.36 Å and 3 Be at 2.56 Å (of the other atoms the nearest is Te, at 3.21 Å). If its nearest Te at the saddle had stayed where they are in the perfect crystal, they would be 2.31 Å away.", "For comparison, r²SCAN by the DFT code puts the limiting saddle 0.19 eV above the same form of the interstitial, with the same correction for the cell's size, where HSE06 has 0.19. The semilocal functional's forces were already small for the interstitial and the saddle, which it left as the potential had relaxed them.", "On the interstitial and the saddle as the potential had relaxed them, HSE06 found forces of 0.07 and 0.07 eV/Å (rms), so small that the gain from relaxing was only estimated.", "In the supercell the potential has 0.19 eV for the saddle that limits its own easiest path, and on the same structures, with no atom moved, a second potential, PET-OMat, has −0.39 eV.", "The search follows a limited number of forms and hops, and can miss a lower path. Of 5 candidate hops, all were followed to a saddle, and 1 of those proved to be several hops in a row."]}, "run_times": {"this_property": ["HSE06 single point, 5 runs: from 4 s (2 atoms, 5×5×5 k-mesh) to 42 s (55 atoms, 1 k-point, charged cell) on 16 vCPUs (AMD EPYC), summing to 2.5 min.", "The learned potential PET-MAD, relaxations and nudged elastic bands for an interstitial's hops (55 atoms, at least 5 paths, minima and saddles relaxed again with 325 atoms): 2.8 min on 16 vCPUs (Intel Xeon).", "The learned potential PET-MAD, finite-difference Hessian to precondition DFT's steps, 4 runs (55 atoms): 33 to 36 s each on 4 vCPUs (Intel Xeon), summing to 2.3 min.", "r²SCAN single point, 6 runs (55 atoms, 1 k-point, charged cell): 10 to 11 s each on 4 vCPUs (AMD EPYC), summing to 63 s.", "Together these used 99 vCPU-minutes."]}}